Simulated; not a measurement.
{"fragment": "CH4", "formula": "CH4", "covered_by": "Al(CH3)*, 6 in the cell, or 4.4 a nm²", "face": "γ-TiAl(110)", "about": "Part of a network of reactions for the thermal atomic layer deposition of TiAl on itself. The slab was cut from the crystal at rev-vdW-DF2's lattice (a = 2.808, c = 4.064 Å), and is 8.4 Å thick, with its lowest 57% of atoms held and Al outermost. Its indices are those of the usual four-atom cell, whose a is √2 times that one. In rev-vdW-DF2 it had the lowest surface energy, by only 1 to 3%, of 8 endings of 5 low-index faces that aren't polar, each in its smallest cell, at chemical potentials midway between those of the film's equilibria with its two neighbouring solids. In rev-vdW-DF2's tests of this slab with Cl, CO and an adatom, a finer k-mesh than the energies' moved an energy of adsorption by up to 0.02 eV (1.3%), a wider cell (where the site was the same) by 0.02 eV (1.4%), and more held layers by 0.09 eV (6.0%), where the percentages are of those energies' mean size. The film is taken to be this form of the crystal, though it may grow in another, or be amorphous. The clean slab has no moment in rev-vdW-DF2, but r²SCAN+rVV10 has a magnetic state that is 5 meV an atom lower, which isn't used.", "method": "Plane-wave PAW DFT in our DFT code. rev-vdW-DF2 made the structures and vibrations, from starts that learned potentials proposed, and r²SCAN+rVV10, optB88-vdW and RPBE are single points on those structures. optB88-vdW is close kin to rev-vdW-DF2, so their agreement shows little. RPBE has no dispersion, so it binds large fragments too weakly, to the slab and to each other. A star marks what is adsorbed. Energies are electronic, with no zero-point energy unless they say so. PET-MAD ran with D3 dispersion. The slab is Al48Ti36, with its lowest 48 atoms held, in a cell of 1.37 nm² by 27.5 Å, with a dipole correction. Its k-mesh is 2×2 shifted for structures and 3×3 for energies, which are extrapolated from a Gaussian smearing of 0.2 eV. Each energy had a search for lower electronic states. rev-vdW-DF2's also tested for a magnet, and the other methods have spin only where it found one. In a bond or a structure the slab's atoms are marked (s) and the layer's (l), and z is from the slab's highest atom under the layer alone. Atoms count as bonded within 1.22 times the sum of their covalent radii plus 0.1 Å, and hollows of different stacking aren't told apart. Wavenumbers are with the slab held still, so by the reduced mass the stretch of a bond to one of its atoms is too low, by up to about half where that atom is much the lighter. The layer is held still too, so the stretch of a heavy atom's bond to one of its light atoms can be several times too low. The layer's copies are spectators, and whatever the equation names is added to them. Every structure has that same count, which stay whole on the slab but are arranged anew, and its energy is taken against the layer alone, as its own search arranged it, which needn't be the lowest way. What is added can squeeze the spectators into the rest of a small cell, which can cost more than on a wide face at this coverage. Only a metal atom that is added, bare or in a complex, may bond to spectators, and not if one of its ligands is their like. Any other bond to one counts as another species, and so as another step. Whether such a layer would form, or last at a process's temperature, isn't tested here.", "the_layer_alone_in_rev-vdW-DF2": {"copies_by_their_bonds": {"Al to 4 Al and 1 Ti": 6}}, "known_errors": ["Against 9 binding energies of H, O and small molecules on Ru, Rh and Ir, derived from measurements, the mean absolute error was 0.33 eV (29% of the mean size) in rev-vdW-DF2, 0.49 (43%) in r²SCAN+rVV10, 0.33 (29%) in optB88-vdW and 0.29 (25%) in RPBE. In rev-vdW-DF2, all of them were too strong. RPBE's error is mostly that of NH₃ and two alkanes, which it binds too weakly or not at all. In rev-vdW-DF2, 7 differences between them of over 0.2 eV (0.61 on average) were 25% off, and 100% had the right sign. So rev-vdW-DF2 missed our pass mark (0.2 eV and 25%, with differences under 50% off and 85% right in sign). Trends between faces are barely tested. No measured case had a halogen, a precursor or a large ligand, or was on Mo or a compound.", "That check is of clean faces. Among spectators only two values were checked, water's binding among O on Ru and CO's barrier to burning among O on Rh (with 0.44 of a layer, against the measured 0.5), and the mean absolute error was 0.18 eV (20% of the mean size) in rev-vdW-DF2, 0.33 (37%) in r²SCAN+rVV10, 0.18 (21%) in optB88-vdW and 0.27 (30%) in RPBE. These are too few for a pass.", "A lower arrangement may exist. A fragment that is no step's reactant has seldom had such a start.", "Of 161 random states and tops on covered faces, a search twice as long from another seed found one lower by over 0.1 eV for 29 (18%), by 1.12 eV at most, and only a higher one for 25. It found one for 1 of the 2 that had none.", "In 14 random cases with no spin in the narrower cells, VASP's r²SCAN+rVV10 gave the saddles' heights over their two ends within 0.008 eV of this program's on average (1.0% of their mean size), and 0.04 eV at worst."], "search": "The learned potential PET-MAD relaxed 68 starts, and then 32 changes to the lowest. Another learned potential relaxed the lowest again. DFT relaxed 5 of the proposed structures.", "reaction": "CH4(g) → CH4*", "its_energy_eV": {"covered": {"rev-vdW-DF2": -0.15, "r²SCAN+rVV10": -0.15, "optB88-vdW": -0.21, "RPBE": 0.18, "range": "0.39 eV, 226% of their mean size (0.06 eV without RPBE)", "signs": "differ, but only by RPBE's"}, "clean": {"rev-vdW-DF2": -0.11, "r²SCAN+rVV10": -0.11, "optB88-vdW": -0.14, "RPBE": 0.04}}, "rise_from_the_clean_face_eV": {"rev-vdW-DF2": -0.04, "r²SCAN+rVV10": -0.03, "optB88-vdW": -0.07, "RPBE": 0.14, "range": "0.21 eV, of values near zero (0.04 eV without RPBE)", "signs": "differ, but only by RPBE's"}, "in_rev-vdW-DF2": {"bonded": "it lies clear of the slab", "bonded_on_the_clean_face": "no bond to the slab", "bonds_to_the_slab_Å": "none, and the nearest contact is 3.65 Å", "own_bonds_Å": {"C1–H2": 1.1, "C1–H3": 1.1, "C1–H4": 1.1, "C1–H5": 1.1}, "bader_charge_e": -0.02, "bader_charges_e": {"C1": -0.01, "H2": -0.01, "H3": 0.0, "H4": -0.01, "H5": 0.0}, "work_function_eV": {"the_layer_alone": 4.02, "with_it": 4.0}, "wavenumbers_cm-1": "27 55 67 88 106 117 1285 1286 1287 1500 1502 2942 3041 3054 3063", "to_the_nearest_spectators_Å": ["H3–H(l) 2.67", "H5–H(l) 2.69", "H4–H(l) 2.75"], "structure_Å": "C1 0.00 0.00 4.07; H2 -0.97 0.13 3.57; H3 0.02 -0.97 4.58; H4 0.80 0.04 3.32; H5 0.15 0.80 4.80; H(l) -1.09 -3.24 3.71; H(l) -1.09 2.94 3.74; H(l) 2.54 -2.06 3.69"}, "run_times": ["a search for a fragment's layers with the learned potential PET-MAD (204 atoms): 15,503 s on 16 vCPUs (AMD EPYC).", "anneals by molecular dynamics, and relaxations with a learned potential, and not DFT (114 atoms): 126 s on one shared H100.", "relaxations with a learned potential, and not DFT, 2 runs (114 to 119 atoms): 1 to 2 s each on one shared H100.", "rev-vdW-DF2 relaxation of a slab in our DFT code, 9 runs (114 to 119 atoms): 218 to 678 s each on 16 vCPUs (AMD EPYC, Intel Xeon).", "rev-vdW-DF2 single point on a slab in our DFT code, with a search for lower electronic states, 3 runs (114 to 119 atoms): 63 to 903 s each on 16 vCPUs (AMD EPYC, Intel Xeon).", "a search for a fragment's poses with the learned potential PET-MAD (89 atoms): 77 s on 16 vCPUs (AMD EPYC).", "a search for a fragment's poses among spectators with the learned potential PET-MAD (119 atoms): 557 s on 16 vCPUs (AMD EPYC).", "r²SCAN+rVV10 single point on a slab in our DFT code, with a search for lower electronic states, 2 runs (114 to 119 atoms): 232 to 249 s each on 16 vCPUs (AMD EPYC, Intel Xeon).", "optB88-vdW single point on a slab in our DFT code, with a search for lower electronic states, 2 runs (114 to 119 atoms): 57 to 85 s each on 16 vCPUs (AMD EPYC).", "RPBE single point on a slab in our DFT code, with a search for lower electronic states, 2 runs (114 to 119 atoms): 64 to 92 s each on 16 vCPUs (AMD EPYC, Intel Xeon).", "rev-vdW-DF2 force constants of an adsorbate by finite differences in our DFT code (119 atoms): 1,146 s on 16 vCPUs (Intel Xeon)."]}